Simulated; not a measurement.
{"formula": "V2Fe3", "space_group": "I4/mmm", "property": "plasma frequency and Fermi velocity", "method": {"name": "r²SCAN", "program": "The DFT code and BoltzTraP2 26.3.1", "known_error": "In our tests on 28 metals, its plasma frequencies missed the measured ones by 13% in the median and were mostly too high, most of all in the magnets Fe and FeSn, at 1.7 and 2.6 times the measured."}, "notes": ["BoltzTraP2 interpolated the bands from 741 irreducible k-points. The sums over the Fermi surface are at 300 K, without spin–orbit coupling. The plasma frequency is Drude's, unscreened. All electrons are taken to have one mean free path λ, which isn't calculated. Correlations that make electrons heavier are left out.", "These are the figures of the magnetic order that is given, and can change much with that order.", "The remaining notes are on the crystal's structure and ground state.", "r²SCAN puts the magnetic metals Cr, Fe and Co too low in energy beside many of their compounds, so one that has been made can seem unstable, most of all where that element is among its competing phases.", "r²SCAN can give a metal moments that are too large, or that the real one lacks, and can choose the wrong order."], "structure": {"cell": {"a": 2.941, "c": 14.378}, "sites": [["V", "4e", 0, 0, 0.3977], ["Fe", "2a", 0, 0, 0], ["Fe", "4e", 0, 0, 0.2009]], "relaxed_in": "r²SCAN", "starting_structure": "a calculated one from the Alexandria database"}, "values": {"plasma_frequency_eV": 4.59, "rms_fermi_velocity_1e5_m_per_s": 4.14, "resistivity_times_mean_free_path_1e-16_ohm_m2": 10.3, "lowest_plasma_frequency_eV": 4.53, "highest_plasma_frequency_eV": 4.62, "resistivity_times_mean_free_path_along_best_axis_1e-16_ohm_m2": 9.79, "resistivity_times_mean_free_path_along_worst_axis_1e-16_ohm_m2": 10.6, "spin_polarisation_of_current_percent": 0}, "ground_state": {"method": "r²SCAN", "program": "dft", "energy_above_hull_meV_per_atom": 25, "magnetic_order": "ferrimagnetic"}, "notes_on_the_results": {"notes": ["The plasma frequency is 4.62 eV in the ab plane and 4.53 along c, with a root mean square of 4.59.", "The resistivity times λ is 10.6 × 10⁻¹⁶ Ω m² in the ab plane and 9.79 along c, with a harmonic mean of 10.3.", "The mean plasma frequency is 3.24 eV for the majority spin and 3.25 eV for the minority spin, which add in squares. In these sums the two spins have 0.33 and 0.25 states per eV and atom, with root-mean-square velocities of 3.87 and 4.48 × 10⁵ m/s. With one relaxation time, the current's spin polarisation is 0%."]}, "run_times": {"this_property": ["r²SCAN single point with band energies (5 atoms, 1,600 k-points, bands at 119 k-points, spin-polarised): 25 s on 4 vCPUs (AMD EPYC).", "r²SCAN single point with band energies, 4 runs (5 atoms, 1,600 k-points, spin-polarised): from 10 s (bands at 302 k-points) to 15 s (bands at 741 k-points) on 16 vCPUs (AMD EPYC), summing to 50 s.", "BoltzTraP2, band interpolation and Boltzmann transport, 3 runs (5 atoms, 11 bands): from 9 s (119 irreducible k-points) to 11 s (741 irreducible k-points) on 4 vCPUs (AMD EPYC), summing to 31 s.", "Together these used 17 vCPU-minutes."]}}